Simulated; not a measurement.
{"formula": "MnGa2O4", "space_group": "I-4", "property": "electric field gradients and quadrupole couplings", "method": {"name": "r²SCAN+U (U = 1.7 eV on Mn)", "program": "dft", "known_error": "In our tests on 74 crystals, none a known magnet or with a U, 83 quadrupole couplings lay typically 10% from the measured ones, but small ones can be far off, and in four salts with nearly degenerate d orbitals Fe's Mössbauer splittings were mostly 1.6 to 3 times too large."}, "notes": ["The gradients are for atoms at rest. Vzz is the tensor's principal value of largest size. A coupling is the size of eQVzz/h, for the isotope's tabulated quadrupole moment Q (Stone, IAEA, INDC(NDS)-0833, 2021). A site's number counts its element's sites in the structure's order.", "The gradients are those of the magnetic state, whose order, uneven filling of the orbitals or slight distortion can give a site a gradient or an asymmetry that the structure's symmetry forbids. Where it makes a site's atoms differ, the largest is given. An NQR line leaves out the hyperfine field of that order, which would split it.", "The remaining notes are on the crystal's structure and ground state.", "In our tests on oxides of divalent Mn or Ni, the gap in r²SCAN with a U was mostly too narrow, by up to 1.8 eV.", "r²SCAN+U can choose the wrong magnetic order, or give one to a crystal that really has none."], "values": {"sites": {"Mn": {"Vzz_1e21_V_per_m2": 5.53, "asymmetry": 0.0, "isotope": "55Mn", "quadrupole_coupling_size_MHz": 44.2, "highest_NQR_line_MHz": 13.2}, "Ga1": {"Vzz_1e21_V_per_m2": 2.78, "asymmetry": 0.0, "Vzz_axis": "along c", "isotope": "69Ga", "quadrupole_coupling_size_MHz": 11.5, "highest_NQR_line_MHz": 5.75}, "Ga2": {"Vzz_1e21_V_per_m2": -3.3, "asymmetry": 0.0, "Vzz_axis": "along c", "isotope": "69Ga", "quadrupole_coupling_size_MHz": 13.7, "highest_NQR_line_MHz": 6.83}, "O": {"Vzz_1e21_V_per_m2": -7.63, "asymmetry": 0.67, "isotope": "17O", "quadrupole_coupling_size_MHz": 4.72, "highest_NQR_line_MHz": 1.32}}}, "structure": {"cell": {"a": 4.754, "c": 8.41}, "sites": [["Mn", "2a", 0, 0, 0], ["Ga", "2b", 0, 0, 0.5], ["Ga", "2c", 0, 0.5, 0.25], ["O", "8g", 0.1971, 0.2638, 0.3826]], "relaxed_in": "r²SCAN+U (U = 1.7 eV on Mn)", "starting_structure": "a calculated one from the Open Quantum Materials Database"}, "ground_state": {"method": "r²SCAN+U", "program": "dft", "energy_above_hull_meV_per_atom": 113, "magnetic_order": "antiferromagnetic"}, "notes_on_the_results": {"notes": ["By Löwdin's projections, Ga1's p orbital along the axis of Vzz holds 0.40 electrons, and the two across it 0.43 each on average; Ga2's p orbital along the axis of Vzz holds 0.46 electrons, and the two across it 0.43 each on average. These counts move charge from anions to cations, so they compare only between sites with like neighbours, and to about 0.03 electron. In our tests an imbalance of under 0.2 electron followed the gradient poorly.", "The remaining notes are on the crystal's structure and ground state.", "The crystal lies 113 meV per atom above another structure of this formula, one built by analogy with a form of CoGa₂O₄, in space group Fd-3m."]}, "run_times": {"this_property": ["r²SCAN+U single point with electric field gradients (14 atoms, 256 k-points, spin-polarised): 49 s on 16 vCPUs (Intel Xeon).", "r²SCAN+U single point (14 atoms, 256 k-points, spin-polarised): 60 s on 16 vCPUs (Intel Xeon).", "Together these used 29 vCPU-minutes."]}}